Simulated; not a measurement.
{"formula": "Ti2GaN", "space_group": "P6_3/mmc", "property": "the elastic constants, and the bulk, shear and Young's moduli", "method": {"name": "small strains, starting from the crystal as relaxed in BLYP", "program": "our DFT code", "run_in": "BLYP", "as_run": ["Our DFT code strained the relaxed crystal, in BLYP."], "in_general": "The cell is strained slightly along each independent direction, its atoms are relaxed, and the elastic constants are read from the stresses, in the ground state's own method and magnetic order. The moduli are Hill's means for a dense polycrystal at 0 K. They say how a perfect crystal gives at first, and nothing of when it yields or breaks. Our DFT code, VASP or ABINIT gives the forces and stresses, and our own scripts fit the constants to them. Outside our DFT code they also relax the atoms, and they correct VASP's stress for its cutoff."}, "notes": ["Our DFT code strained the relaxed crystal, in BLYP."], "structure": {"cell": {"a": 3.06, "c": 13.412}, "sites": [["Ti", "4f", "1/3", "2/3", 0.5863], ["Ga", "2c", "1/3", "2/3", 0.25], ["N", "2a", 0, 0, 0]], "relaxed_in": "BLYP", "starting_structure": "a calculated one from the Materials Project"}, "values": {"bulk_modulus_in_GPa": 141, "shear_modulus_in_GPa": 95, "Young's_modulus_in_GPa": 233}, "notes_on_the_results": {"notes": ["Elastic constants in GPa (atoms relaxed under strains of about 2%, x along a and y in the plane of a and b): C₁₁ = 263, C₁₂ = 72.0, C₁₃ = 88.0, C₃₃ = 249, C₄₄ = 103.", "A polycrystal, by Hill's mean: bulk modulus 141 GPa, shear modulus 95.0 GPa, Young's modulus 233 GPa, Poisson's ratio 0.23."]}, "run_times": {"this_calculation": ["Our DFT code, BLYP relaxation in a fixed cell for the elastic constants, 4 runs (8 atoms, 2,420 k-points): from 8 s (3 steps) to 79 s (5 steps) on 16 vCPUs, summing to 2.3 min."]}}